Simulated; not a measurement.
{"formula": "AgCu2Se2", "space_group": "P-3m1", "property": "plasma frequency and Fermi velocity", "method": {"name": "r²SCAN+rVV10", "program": "The DFT code and BoltzTraP2 26.3.1", "known_error": "In our tests on 28 metals, its plasma frequencies missed the measured ones by 13% in the median and were mostly too high, most of all in the magnets Fe and FeSn, at 1.7 and 2.6 times the measured."}, "notes": ["BoltzTraP2 interpolated the bands from 580 irreducible k-points. The sums over the Fermi surface are at 300 K, without spin–orbit coupling. The plasma frequency is Drude's, unscreened. All electrons are taken to have one mean free path λ, which isn't calculated. Correlations that make electrons heavier are left out."], "caution": "The crystal's structure or ground state is in some doubt; see the notes after the results.", "structure": {"cell": {"a": 3.941, "c": 7.26}, "sites": [["Ag", "1a", 0, 0, 0], ["Cu", "2d", "1/3", "2/3", 0.2115], ["Se", "2d", "1/3", "2/3", 0.7179]], "relaxed_in": "r²SCAN+rVV10", "starting_structure": "a calculated one from the Alexandria database"}, "values": {"plasma_frequency_eV": 3.33, "rms_fermi_velocity_1e5_m_per_s": 4.17, "resistivity_times_mean_free_path_1e-16_ohm_m2": 21.0, "lowest_plasma_frequency_eV": 1.01, "highest_plasma_frequency_eV": 4.02, "resistivity_times_mean_free_path_along_best_axis_1e-16_ohm_m2": 14.8, "resistivity_times_mean_free_path_along_worst_axis_1e-16_ohm_m2": 134}, "ground_state": {"method": "r²SCAN+rVV10", "program": "dft", "energy_above_hull_meV_per_atom": 102, "magnetic_order": "none"}, "notes_on_the_results": {"notes": ["The plasma frequency is 4.02 eV in the ab plane and 1.01 along c, with a root mean square of 3.33. On their own k-mesh, these sums have 0.48 states per eV and atom at the Fermi level.", "The resistivity times λ is 14.8 × 10⁻¹⁶ Ω m² in the ab plane and 134 along c, with a harmonic mean of 21.0.", "The remaining notes are on the crystal's structure and ground state.", "The crystal's relaxation began in space group C2/m with 5 atoms in the primitive cell, and ended within 0.03 Å of the higher symmetry of space group P-3m1.", "Started from a learned potential's guess instead, DFT relaxes the crystal into another form, with space group P-3m1 and 17.94 Å³ per atom, which is 70 meV per atom lower, and which the energy above the hull doesn't count."]}, "run_times": {"this_property": ["r²SCAN+rVV10 single point with band energies, 3 runs (5 atoms, 432 k-points): from 8 s (bands at 218 k-points) to 11 s (bands at 580 k-points) on 16 vCPUs (AMD EPYC), summing to 27 s.", "BoltzTraP2, band interpolation and Boltzmann transport, 2 runs (5 atoms, 4 bands): 5 s (580 irreducible k-points) and 6 s (218 irreducible k-points) on 4 vCPUs (Intel Xeon).", "Together these used 7.9 vCPU-minutes."]}}